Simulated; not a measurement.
{"formula": "HfGeO4", "space_group": "I4_1/a", "property": "the elastic constants, and the bulk, shear and Young's moduli", "method": {"name": "small strains, starting from the crystal as relaxed in vdW-DF3-opt2", "program": "VASP 6.6.1", "run_in": "vdW-DF3-opt2", "as_run": ["VASP strained the relaxed crystal, in vdW-DF3-opt2."], "in_general": "The cell is strained slightly along each independent direction, its atoms are relaxed, and the elastic constants are read from the stresses, in the ground state's own method and magnetic order. The moduli are Hill's means for a dense polycrystal at 0 K. They say how a perfect crystal gives at first, and nothing of when it yields or breaks. Our DFT code, VASP or ABINIT gives the forces and stresses, and our own scripts fit the constants to them. Outside our DFT code they also relax the atoms, and they correct VASP's stress for its cutoff."}, "notes": ["VASP strained the relaxed crystal, in vdW-DF3-opt2."], "values": {"bulk_modulus_in_GPa": 229, "shear_modulus_in_GPa": 98, "Young's_modulus_in_GPa": 258}, "structure": {"origin_choice": 2, "cell": {"a": 4.87, "c": 10.524}, "sites": [["Hf", "4a", 0, 0.25, 0.125], ["Ge", "4b", 0, 0.25, 0.625], ["O", "16f", 0.1737, 0.0192, 0.2924]], "relaxed_in": "vdW-DF3-opt2", "starting_structure": "a measured one from the Crystallography Open Database"}, "notes_on_the_results": {"notes": ["Elastic constants in GPa (atoms relaxed under strains of about 1%, x along a and y in the plane of a and b): C₁₁ = 422, C₁₂ = 174, C₁₃ = 139, C₃₃ = 336, C₄₄ = 80.6, C₆₆ = 102, C₁₆ = 25.5.", "A polycrystal, by Hill's mean: bulk modulus 229 GPa, shear modulus 98.4 GPa, Young's modulus 258 GPa, Poisson's ratio 0.31."]}, "run_times": {"this_calculation": ["The learned potential PET-OMat, finite-difference Hessian to precondition DFT's relaxation, 5 runs (12 atoms): 8 to 9 s each on 4 vCPUs (AMD EPYC), summing to 43 s.", "VASP, vdW-DF3-opt2 relaxation in a fixed cell for the elastic constants, 5 runs (12 atoms, 144 k-points): from 2.2 min (2 steps) to 6.8 min (3 steps) on 16 vCPUs, summing to 24 min.", "Together these used 6.5 vCPU-hours."]}}